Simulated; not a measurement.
{"formula": "AgAlSeS", "space_group": "Cc", "property": "Bader charges", "method": {"name": "r²SCAN, with Bader's analysis of the density", "program": "our DFT code", "known_error": "In our tests on over 100 crystals, our DFT code's and VASP's mean charges of an element differed by 0.01 e in the median, and by about 0.3 e at most, in perchlorates, where our DFT code's match a calculation with all the electrons."}, "notes": ["A Bader charge is not an oxidation state: in a salt it's usually smaller, and in an alloy it also counts how the atoms share the space.", "Our own script averages the atoms' charges, and gives any maximum of the density on a bond between two like atoms of a non-metal or metalloid to those atoms.", "The remaining notes are on the crystal's structure and ground state.", "r²SCAN puts Cu's and Ag's filled d levels too high, so such a compound's gap is typically 0.6 to 1.1 eV too narrow, and can close."], "structure": {"cell": {"a": 8.291, "b": 8.303, "c": 6.678, "beta": 127.37}, "sites": [["Ag", "4a", 0, 0.1411, 0], ["Al", "4a", 0.0155, 0.3801, 0.5005], ["Se", "4a", 0.1541, 0.1401, 0.7466], ["S", "4a", 0.1167, 0.4012, 0.2538]], "relaxed_in": "r²SCAN", "starting_structure": "a calculated one, made by putting other elements into a structure from the Materials Project or the Crystallography Open Database and relaxing it with the learned potential PET-OMat"}, "values": {"mean_charges_e": {"Ag": 0.4, "Al": 2.29, "Se": -1.3, "S": -1.39}, "mean_basin_volumes_Å3": {"Ag": 22.4, "Al": 5.7, "Se": 33.7, "S": 29.5}}, "ground_state": {"method": "r²SCAN", "program": "our DFT code", "energy_above_hull_meV_per_atom": 4, "magnetic_order": "none"}, "run_times": {"this_property": ["Our DFT code, r²SCAN single point with Bader charges (8 atoms, 245 k-points): 48 s on 4 vCPUs (Intel Xeon)."]}}